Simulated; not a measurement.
{"formula": "GeAsSe", "space_group": "Pnna", "property": "a dopant's or impurity's charge states, levels and formation energy", "of": {"defect": "S on Se's site"}, "series": ["Guests on Se's site in GeAsSe (Pnna)", "S on Se's site in different crystals"], "results": {"r²SCAN+rVV10": {"method": {"name": "r²SCAN+rVV10 supercell at one k-point, searched from several starting structures in PBEsol, corrected for its size, and set against HSE06's band edges, with the energies of the states that are stable or nearly so from a larger supercell of 96 atoms", "program": "VASP 6.6.1 for the supercells and the alignment of the band edges, and our DFT code for the host's permittivities, gap in HSE06 and competing phases, with our own scripts for the search, the relaxations and the size correction", "known_error": "As it's run here, against 16 measured levels of s and p elements on a site (12 in Si or Ge), this method was 0.09 eV off on average, or 7% of the gap (34% at worst), where guessing mid-gap is 31% off. That passed our mark. It gave no value for 2 more. The tests of the method as it's run here weren't blind: the calculation, and our rules for which values count, were refined after results on those cases had been seen, though nothing was fitted to them. Formation energies were checked only for 8 interstitial 3d metals in Si, and were 0.43 eV (16%) from measured ones on average, and mostly too low.", "formation_energies": "They are VASP's, all lowered by 0.02 eV, which is our DFT code's difference from it on single points at a charge of 0, each with its own elements. That is because VASP's PAW files here are lighter."}, "values": {"host_band_gap_in_HSE06_eV": 2.27, "stable_charges": [0], "further_charges_may_be_stable": true, "transition_levels": [], "formation_energy_with_fermi_level_at_valence_band_top_eV": {"0": 0.01}, "formation_energy_with_fermi_level_in_mid_gap_eV": 0.01, "growth_for_these_energies": {"favours_the_defect": "most", "chemical_potentials_from_elements_at_0_K_eV": {"S": -0.44, "Se": -0.29}, "in_equilibrium_with": ["solid GeAsS (structure by analogy)"]}}, "bader_charges": {"method": "Bader's partition of r²SCAN+rVV10's density in our DFT code, on VASP's structures and spins, in units of e. They are usually much smaller than formal charges.", "by_the_cell's_charge": {"0": {"guest": -0.75, "atom_that_it_replaces": -0.55, "nearest_neighbours": [{"element": "Ge", "count": 2, "mean_charge": 0.8, "in_the_perfect_crystal": 0.71}]}, "−2": {"guest": -0.79, "atom_that_it_replaces": -0.55, "nearest_neighbours": [{"element": "Ge", "count": 2, "mean_charge": 0.78, "in_the_perfect_crystal": 0.71}]}}}, "second_code": {"method": "Our DFT code repeated the stable states in r²SCAN+rVV10 as single points on VASP's structures and spins, with its own PAW files and its own energies of the elements. It then searched each for a lower electronic state, with the spin free and the atoms held. The structures, the band edges, any change in a larger supercell and any hydrogen-like estimate are taken from the first calculation, so those aren't checked.", "formation_energy_from_the_elements_in_mid_gap": {"VASP_eV": -0.12, "dft_eV": -0.14, "difference_as_percent": -17.2}, "search_by_charge": {"0": "It found no state more than 0.05 eV lower.", "−2": "It found no state more than 0.05 eV lower."}}}, "HSE06": {"method": {"name": "HSE06 supercell at one k-point, with the atoms relaxed from where r²SCAN+rVV10 left them after a search in PBEsol, and corrected for its size, with r²SCAN+rVV10's changes of energy in a larger supercell of 96 atoms", "program": "Our DFT code, after the semilocal runs in VASP 6.6.1, with our own scripts for the search, the relaxations and the size correction", "known_error": "As it's run here, against 18 measured levels of s and p elements on a site (13 in Si or Ge), this method was 0.08 eV off on average, or 9% of the gap (36% at worst), and mostly too high, where guessing mid-gap is 32% off. That passed our mark. The tests of the method as it's run here weren't blind: the calculation, and our rules for which values count, were refined after results on those cases had been seen, though nothing was fitted to them."}, "values": {"host_band_gap_eV": 2.29, "stable_charges": [0], "further_charges_may_be_stable": true, "transition_levels": []}}, "DD-RSH-CAM": {"method": {"name": "DD-RSH-CAM supercell at one k-point, with the atoms relaxed from where r²SCAN+rVV10 left them after a search in PBEsol, and corrected for its size, with r²SCAN+rVV10's changes of energy in a larger supercell of 96 atoms", "program": "Our DFT code, after the semilocal runs in VASP 6.6.1, with our own scripts for the search, the relaxations and the size correction", "known_error": "As it's run here, against 16 measured levels of s and p elements on a site (13 in Si or Ge), this method was 0.10 eV off on average, or 10% of the gap (42% at worst), and mostly too high, where guessing mid-gap is 31% off. That passed our mark. It gave no value for 2 more. The tests of the method as it's run here weren't blind: the calculation, and our rules for which values count, were refined after results on those cases had been seen, though nothing was fitted to them."}, "values": {"host_band_gap_eV": 2.46, "stable_charges": null, "transition_levels": [{"charges": "0/-2", "above_valence_band_eV": null, "below_conduction_band_eV": null}]}}}, "agreement": "The functionals r²SCAN+rVV10 and HSE06 agree that this defect stays neutral, with no donor or acceptor level. Further charges may be stable in each. The defect has no settled list of charges in DD-RSH-CAM. No level has a value in two of them. Levels that aren't settled in DD-RSH-CAM are left out of this comparison, and may differ more. These results aren't independent: the hybrids start from r²SCAN+rVV10's structures and spins, or from each other's, and try no other charge, and r²SCAN+rVV10 takes HSE06's band edges.", "formation_energy_from_the_elements_in_mid_gap": {"about": "The guest comes from its element at 0 K, and any atom that it replaces returns to its own, so no compound limits their chemical potentials. The Fermi level is in the middle of HSE06's gap, and each method has its own lowest charge there. The elements have r²SCAN's structures and magnetic orders in each method, but for weak moments and moves worth under 0.05 eV, and any change that r²SCAN found in a larger supercell is added in each. Unless it's noted otherwise, the r²SCAN and rev-vdW-DF2 values are VASP's, shifted by our DFT code's difference from it on single points in r²SCAN. The HSE06 value comes from the same code and supercells as its levels, with no dispersion forces. The rev-vdW-DF2 value comes from single points in VASP on r²SCAN's structures and spins, at each charge within 0.5 eV of the lowest in r²SCAN. HSE06's and rev-vdW-DF2's formation energies haven't been checked against measurements.", "r²SCAN+rVV10": {"program": "VASP, shifted towards our DFT code", "charge": 0, "energy_eV": -0.14}, "HSE06": {"program": "our DFT code", "charge": 0, "energy_eV": -0.12, "by_charge_with_fermi_level_at_valence_band_top_eV": {"0": -0.12}}, "rev-vdW-DF2": {"program": "VASP, shifted towards our DFT code", "charge": 0, "energy_eV": -0.16}, "agreement": {"on_the_sign": "they agree", "spread_eV": 0.04, "spread_as_percent_of_the_mean_size": 29}}, "explaining_quantities": {"about": "These are for the first supercell, and the charges that came out stable, except those whose energy is only an estimate. Each functional relaxes from the last one's structure, and stops once it's predicted to gain under 8 meV more (16 in r²SCAN, after its first step), so distances may be a few hundredths of an Å off its own minimum, or still the last one's. One k-point can split bonds that should be equal, by as much as 6% for a soft centre in a narrow gap, and so a splitting of that size doesn't show a real distortion. A guest's move off its site may be false too. Orbitals are Kohn–Sham ones at the supercell's one k-point, which misses the band edges, and count from that functional's own valence-band top with no correction for the cell's charge, so they aren't transition levels. The nearest atoms needn't all be bonded.", "host_band_edges_on_r²SCAN+rVV10's_structure_with_the_mean_potentials_aligned": {"r²SCAN+rVV10": {"valence_band_top_eV": 0.0, "conduction_band_bottom_eV": 1.8}, "HSE06": {"valence_band_top_eV": -0.23, "conduction_band_bottom_eV": 2.04}}, "host_static_permittivity_in_r²SCAN_principal_values": [7.4, 12.0, 12.9], "r²SCAN+rVV10": {"moments_and_shares": "within VASP's atomic spheres", "nearest_atoms_of_the_replaced_atom_Å": {"Ge": [2.36, 2.39]}, "by_charge": {"0": {"no_atom_moved_in_this_functional": true, "nearest_atoms_Å": {"Ge": [2.23, 2.26]}, "guest_off_its_site_Å": 0.15, "largest_move_of_a_host_atom_Å": 0.05, "the_cell's_moment_μB": 0, "highest_filled_orbital": {"eV": -0.09, "percent_on_the_guest": 2}, "lowest_empty_orbital": {"eV": 2.01, "percent_on_the_guest": 1}}, "-2": {"is_settled": false, "nearest_atoms_Å": {"Ge": [2.25, 2.26]}, "guest_off_its_site_Å": 0.23, "largest_move_of_a_host_atom_Å": 0.35, "the_cell's_moment_μB": 0, "highest_filled_orbital": {"eV": 1.23, "percent_on_the_guest": 1}, "lowest_empty_orbital": {"eV": 1.85, "percent_on_the_guest": 0}}}}, "HSE06": {"moments_and_shares": "Hirshfeld's and Voronoi's, in our DFT code", "nearest_atoms_of_the_replaced_atom_Å": {"Ge": [2.36, 2.38]}, "by_charge": {"0": {"nearest_atoms_Å": {"Ge": [2.23, 2.25]}, "guest_off_its_site_Å": 0.15, "largest_move_of_a_host_atom_Å": 0.06, "the_cell's_moment_μB": 0, "highest_filled_orbital": {"eV": -0.14, "percent_on_the_guest": 1}, "lowest_empty_orbital": {"eV": 2.52, "percent_on_the_guest": 1}}}}, "DD-RSH-CAM": {"moments_and_shares": "Hirshfeld's and Voronoi's, in our DFT code", "nearest_atoms_of_the_replaced_atom_Å": {"Ge": [2.36, 2.38]}, "by_charge": {"0": {"is_settled": false, "nearest_atoms_Å": {"Ge": [2.23, 2.25]}, "guest_off_its_site_Å": 0.15, "largest_move_of_a_host_atom_Å": 0.06, "the_cell's_moment_μB": 0, "highest_filled_orbital": {"eV": -0.15, "percent_on_the_guest": 1}, "lowest_empty_orbital": {"eV": 2.67, "percent_on_the_guest": 1}}, "-2": {"is_settled": false, "nearest_atoms_Å": {"Ge": [2.24, 2.24]}, "guest_off_its_site_Å": 0.23, "largest_move_of_a_host_atom_Å": 0.35, "the_cell's_moment_μB": 0, "highest_filled_orbital": {"eV": 1.38, "percent_on_the_guest": 1}, "lowest_empty_orbital": {"eV": 2.5, "percent_on_the_guest": 1}}}}}, "structure": {"host": {"relaxed_in": "r²SCAN+rVV10", "relaxed_by": "our DFT code", "cell": {"a": 5.086, "b": 10.189, "c": 11.909}, "sites": [["Ge", "4c", 0.25, 0, 0.2344], ["Ge", "4d", 0.7054, 0.25, 0.25], ["As", "8e", 0.0785, 0.5855, 0.8689], ["Se", "8e", 0.0714, 0.6565, 0.3899]], "starting_structure": "a measured one from the Crystallography Open Database"}, "defect_in_r²SCAN+rVV10": {"supercell_vectors_Å": [[10.172, 0.0, 0.0], [0.0, 10.189, 0.0], [0.0, 0.0, 11.909]], "the_16_nearest_atoms_from_the_guest_by_charge_Å": {"0": [["Ge", 0.92, -1.55, -1.33], ["Ge", -1.37, 0.94, -1.53], ["As", -2.49, 2.61, -0.1], ["Se", 1.84, -3.13, 0.17], ["As", 2.58, 2.64, -0.11], ["Se", 2.51, 0.03, 2.74], ["Se", 0.05, 1.91, -3.2], ["Se", -2.56, 0.04, 2.75], ["As", -0.73, -2.46, -2.92], ["As", -2.47, -0.73, -2.95], ["As", 2.61, -0.72, -2.95], ["Ge", 0.92, 3.53, -1.71], ["As", 0.04, 2.69, 3.0], ["Ge", 3.69, 0.98, -1.54], ["Se", -0.73, -3.15, 2.77], ["As", -0.75, 4.38, -0.09]], "-2, not settled": [["Ge", 0.95, -1.51, -1.37], ["Ge", -1.36, 1.0, -1.5], ["As", -2.46, 2.62, 0.0], ["Se", 1.93, -3.03, 0.11], ["As", 2.5, 2.64, 0.0], ["Se", 0.01, 2.05, -3.14], ["As", -0.74, -2.45, -2.92], ["As", -2.42, -0.65, -2.99], ["Se", 2.64, 0.05, 2.89], ["Se", -2.66, 0.12, 2.89], ["As", 2.52, -0.53, -3.02], ["Ge", 3.62, 1.07, -1.51], ["Ge", 0.92, 3.64, -1.63], ["As", 0.09, 2.77, 3.01], ["Se", -0.7, -2.95, 2.85], ["Se", -3.35, -2.99, 0.11]]}}}, "notes": {"on all the methods": ["Charges from +2 to −2 were calculated, in a supercell of 48 atoms whose images lie 10.2 Å apart. There, at one mean-value k-point, away from Γ, VASP relaxed 39 defect structures with PBEsol, and then, with r²SCAN+rVV10, the best at each charge that the defect held. A relaxation stops, often at its first step in the second functional, once it is predicted to gain under 4 meV more in the first or 8 meV in the second (16 after its first step), and that gain is counted. One that runs out of steps may have up to 50 meV left. The size correction (after Kumagai and Oba) uses a static permittivity of 7.4 to 12.9 by axis. Of the structures in PBEsol, 16 began from random distortions, at charges of 0 and −2. Where PBEsol left other forms near the best there, the lowest few were relaxed in r²SCAN+rVV10 too. Last, one in PBEsol began from the best structure of a nearby charge. That stage found no clearly lower state that is counted.", "An electron that might trap itself beside it wasn't sought.", "Only the nearest neighbours are listed, so longer bonds may be left out.", "Every value leaves out spin–orbit coupling, which in r²SCAN+rVV10 narrows the host's gap by 0.02 eV (1%).", "The host was relaxed with its symmetry kept. On a coarser k-mesh that both codes took, VASP's gap with the supercell's PAW files differs from our DFT code's in HSE06 by −0.019 eV (−0.8%), and in DD-RSH-CAM by −0.036 eV (−1.5%).", "DD-RSH-CAM's share of exact exchange comes from the electronic permittivity in r²SCAN, and wasn't made self-consistent. Fitted to the screening in the random-phase approximation on r²SCAN's bands, its inverse range is 1.19 Å⁻¹.", "The search can still miss a lower structure. In 91 settled defects of a random sample, twelve further random starting structures at each charge that they held lowered the least energy at some Fermi level by over 0.1 eV in 11, in r²SCAN's first supercell. The median of those falls was 0.4 eV (17% of the gap), and the largest 1.9 eV. Counting unstable charges too, 27 of 424 states fell by over 0.1 eV. This record's values include no such further random structures.", "To scale any error here, 0.1 eV is 4.4% of this crystal's gap in HSE06. The tests and other runs of ours that the methods' notes cite mostly used earlier builds of the programs."], "on r²SCAN+rVV10": ["Aligned by the mean electrostatic potential, HSE06's valence-band top lies 0.23 eV below r²SCAN+rVV10's, and its conduction-band bottom 0.24 eV above r²SCAN+rVV10's, whose gap is 1.80 eV with the supercell's settings. Unless it is said below, a deep level stays put while those edges move, so its depth changes by that edge's shift.", "With r²SCAN+rVV10, VASP also relaxed the states that are stable or nearly so in a larger supercell, of 96 atoms whose images lie 14.4 Å apart, and corrected them likewise. That changed their energies by −0.02 eV at 0 and +0.29 eV at −2. The results include those changes, while the structures are the first cell's. Any other charge takes the change of the nearest one that was repeated. Counting from the valence-band top, the first cell alone gave (0/−2) unsettled at 2.06 eV.", "At a charge of 0, it has 2 Ge at 2.23 to 2.26 Å, where Se had 2 Ge at 2.37 Å. At a charge of −2, it has 2 Ge at 2.25 Å, where Se had 2 Ge at 2.37 Å.", "These further numbers aren't settled. With a calculated band mass of 0.74 free-electron masses, a hydrogen-like model would bind the hole at a charge of −1 by roughly 0.37 eV, though it doesn't hold for so tight an orbit.", "At a charge of −2, but for the move of the conduction-band bottom to HSE06's, electrons are bound hardly more deeply than in the perfect crystal, if at all, and may lie on the host. So that charge isn't counted. Whether a charge more negative than 0 is stable isn't known, since that turns on an energy that this method can't give.", "These numbers aren't settled, and are only for information. With the Fermi level at the valence-band top, the formation energy came out at 4.45 eV at a charge of −2. Counted from the valence-band top, the runs put the level (0/−2) at 2.21 eV.", "With the Fermi level at the valence-band top, the formation energy is 1.04 eV at a charge of +2 and 2.06 eV at +1. By these runs those charges are never stable, and in a larger cell the defect may not keep them.", "The chemical potentials rest on energies at 0 K in r²SCAN+rVV10, by our DFT code, of the elements, the host and any competing phases, each relaxed within its symmetry and searched for lower magnetic states in small cells. Those phases were picked from lists of known and predicted crystals by earlier calculations and learned potentials' estimates, so one may have been missed. Unmeasured cells that seem to be only the host with a little of the guest weren't counted.", "The formation energy depends only on the difference between the two chemical potentials, and other pairs may give the same.", "The potentials depend on a compound of which our lists have no measured structure. If it isn't really so stable, the defect would usually cost less."], "on HSE06": ["Our DFT code then relaxed the perfect cell and four of the defect's structures in HSE06, on the same lattice but without dispersion forces. The perfect cell's atoms moved by up to 0.03 Å, which gained 0.04 eV, and the defect's structures were given the same moves beforehand. The valence-band top and the gap of 2.29 eV are HSE06's by our DFT code for the crystal's own cell, whose atoms were relaxed likewise, but on a k-mesh and with its symmetry kept. That widened the gap by 0.02 eV.", "The study in r²SCAN has these doubts. At a charge of −2, but for the move of the conduction-band bottom to HSE06's, electrons are bound hardly more deeply than in the perfect crystal, if at all, and may lie on the host. So that charge isn't counted. Whether a charge more negative than 0 is stable isn't known, since that turns on an energy that this method can't give. The hybrid started only from its structures, so a level beside a charge of −2 isn't settled here either.", "At each structure's end our DFT code searched for a lower electronic state, with the net spin free. The atoms were held in that search, so it can miss a state that is lower only once they have moved. For the states that count it found none more than 0.03 eV lower.", "With r²SCAN+rVV10, VASP also relaxed the states that are stable or nearly so in a larger supercell, of 96 atoms whose images lie 14.4 Å apart, and corrected them likewise. That changed their energies by −0.02 eV at 0 and +0.29 eV at −2. HSE06 wasn't run in that cell, and its energies at those charges are given the same changes. Any other charge takes the change of the nearest one that was repeated.", "The defect is neutral at every Fermi level, with no level found in the gap. No positive state was found to be stable in the gap (though the crossing (+2/0) lies only 0.43 eV inside the valence band). No negative state was found to be stable in the gap (though the crossing (0/−2) lies only 0.04 eV inside the conduction band).", "Counting from the valence-band top, the study from r²SCAN+rVV10's energies, in HSE06's gap of 2.27 eV on r²SCAN's structure, has (0/−2) unsettled at 2.22 eV. Not all of that study's levels are settled.", "At a charge of 0, it has 2 Ge at 2.24 Å, where Se had 2 Ge at 2.36 Å.", "The defect's own relaxation in HSE06 gained 0.02 eV at +2, 0.01 eV at +1, 0.01 eV at 0 and 0.03 eV at −2."], "on DD-RSH-CAM": ["Our DFT code then relaxed the perfect cell and four of the defect's structures in DD-RSH-CAM, on the same lattice but without dispersion forces. The perfect cell's atoms moved by up to 0.02 Å, which gained 0.03 eV, and the defect's structures were given the same moves beforehand. The valence-band top and the gap of 2.46 eV are DD-RSH-CAM's by our DFT code for the crystal's own cell, whose atoms were relaxed likewise, but on a k-mesh and with its symmetry kept. That widened the gap by 0.01 eV. DD-RSH-CAM's share of exact exchange falls from 100% at short range to 12% at long range, which is the inverse of the crystal's electronic permittivity, and is half way between at 0.4 Å.", "The study in r²SCAN has these doubts. At a charge of −2, but for the move of the conduction-band bottom to HSE06's, electrons are bound hardly more deeply than in the perfect crystal, if at all, and may lie on the host. So that charge isn't counted. Whether a charge more negative than 0 is stable isn't known, since that turns on an energy that this method can't give. The hybrid started only from its structures, so a level beside a charge of −2 isn't settled here either.", "At each structure's end our DFT code searched for a lower electronic state, with the net spin free. The atoms were held in that search, so it can miss a state that is lower only once they have moved. For the states that count it found none more than 0.03 eV lower.", "With r²SCAN+rVV10, VASP also relaxed the states that are stable or nearly so in a larger supercell, of 96 atoms whose images lie 14.4 Å apart, and corrected them likewise. That changed their energies by −0.02 eV at 0 and +0.29 eV at −2. DD-RSH-CAM wasn't run in that cell, and its energies at those charges are given the same changes. Any other charge takes the change of the nearest one that was repeated.", "As the Fermi level rises through the gap, the defect's charge seems to go from 0 to −2. (0/−2) isn't settled: at a charge of −1, no state was found that holds its hole, but with a calculated band mass of 0.74 free-electron masses that would be bound too tightly for a hydrogen-like model. Whatever that state's energy, the charges 0 and −2 cross 2.41 eV above the valence-band top and 0.05 eV below the conduction-band bottom. The charge of 0 may not be stable at all, since the state at a charge of −1 may lie lower. No positive state was found to be stable in the gap (though the crossing (+2/0) lies only 0.36 eV inside the valence band).", "Counting from the valence-band top, the study from r²SCAN+rVV10's energies, in HSE06's gap of 2.3 eV, has (0/−2) unsettled at 2.22 eV. Not all of that study's levels are settled.", "At a charge of 0, it has 2 Ge at 2.24 Å, where Se had 2 Ge at 2.36 Å. At a charge of −2, it has 2 Ge at 2.24 Å, where Se had 2 Ge at 2.36 Å.", "At a charge of +2 it can rearrange, but the best such structure that was found misses being stable by 0.73 eV where it comes nearest: it has 1 Se at 2.23 Å and 1 Ge at 2.29 Å, where Se had 2 Ge at 2.36 Å (of which 1 Ge is now 2.73 Å away), and lies 0.9 Å off the site, and one Ge atom has moved 1.2 Å away from the defect's site.", "The defect's own relaxation in DD-RSH-CAM gained 0.02 eV at +2, 0.01 eV at +1, 0.01 eV at 0 and 0.03 eV at −2."]}, "run_times": ["HSE06 single point, with a search for lower states, in our DFT code (48 atoms): 125 s on 8 vCPUs (AMD EPYC).", "HSE06 relaxation, with a search for lower states, in our DFT code, 5 runs (48 atoms): 120 to 507 s each on 8 vCPUs (AMD EPYC, Intel Xeon).", "HSE06 band edges of the host in our DFT code (24 atoms): 22 s on 16 vCPUs (AMD EPYC).", "HSE06 relaxation of the host's own cell in our DFT code (24 atoms): 262 s on 8 vCPUs (Intel Xeon).", "HSE06 band edges of the host in our DFT code (24 atoms): 145 s on 8 vCPUs (Intel Xeon).", "DD-RSH-CAM single point, with a search for lower states, in our DFT code (48 atoms): 179 s on 8 vCPUs (AMD EPYC).", "DD-RSH-CAM relaxation, with a search for lower states, in our DFT code, 5 runs (48 atoms): 178 to 613 s each on 8 vCPUs (AMD EPYC, Intel Xeon).", "DD-RSH-CAM band edges of the host in our DFT code (24 atoms): 45 s on 16 vCPUs (AMD EPYC).", "DD-RSH-CAM relaxation of the host's own cell in our DFT code (24 atoms): 362 s on 8 vCPUs (Intel Xeon).", "DD-RSH-CAM band edges of the host in our DFT code (24 atoms): 157 s on 8 vCPUs (Intel Xeon).", "HSE06 single point of a reference in our DFT code, 2 runs (3 to 32 atoms): 17 to 44 s each on 8 vCPUs (AMD EPYC).", "r²SCAN+rVV10 single point, with a search for lower states, in our DFT code, 3 runs (48 atoms): 36 to 95 s each on 8 vCPUs (AMD EPYC, Intel Xeon).", "r²SCAN+rVV10 single point of a reference in our DFT code, 2 runs (3 to 32 atoms): 3 to 9 s each on 8 vCPUs (AMD EPYC, Intel Xeon)."]}